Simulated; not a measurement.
{"material": "amorphous SiO₂/largely crystalline HfO₂ with an oxide layer of 75% Sn and 25% Sc", "family": "dipole layers between amorphous silica and largely crystalline hafnia", "design": {"dopant": "Sc", "codopant": "Sn", "share": 75}, "added_cations_1e14_per_cm2": {"Sc": 1.81, "Sn": 5.44}, "method": "Learned potentials made this structure. NEP89 quenched the two films, and PET-MAD relaxed them, and then, with every mass set to 25 u, melted the middle of the stack at 5000 K, held it at 3200 K for 4.5 ps, cooled it to 1400 K in 9 ps and then to 100 K, and relaxed it. r²SCAN at 500 eV (PAW, Γ point, dipole correction) then relaxed it for up to 12 steps, towards 0.12 eV/Å. Atoms tagged 0 stayed where the potentials put them, and those tagged 2 moved as one body. The undoped stacks' and crystalline oxides' values were calculated beforehand in the DFT code, with the same PAW files. A threshold shift is the vacuum step of a blank, which is the same stack with a layer of HfO₂, less this stack's.", "check_against_measurements": "This method missed its check: for six elements, differences between mean shifts were 0.32 V off, where 0.25 was allowed and predicting no change gives 0.44. That supports a large change's direction, and not its size. The other quantities are unchecked. Measured with Sc alone, in other stacks: −0.05 V for a whole film of its oxide, with fixed charge taken out (Adachi et al., ECS Transactions 11(4), 157, 2007). No measured shift was compared for Sn.", "limits": "There is no silicon channel, gate metal or fixed charge, and the layer was put at the interface by hand. The potentials have no explicit long-range electrostatics. PET-MAD's energies favour large dipoles more than r²SCAN's do, so it probably exaggerates differences between layers. The slab's free faces can set its gap. The melt's height is fixed by an assumed volume for each oxide, which the added thickness mostly repeats.", "note": "This is one small glass. Its step scatters from glass to glass by 0.6 to 1.2 V, depending on the layer, so only the mean of many is a prediction. A state's shares are as the DFT code divides it among the atoms, and another division would give other shares.", "zero_of_the_shifts": "The blank only adds HfO₂ to HfO₂, which should shift nothing, yet its vacuum step lies 0.26 ± 0.05 V from that of the stack with no layer, for an unknown cause. So the zero of these shifts is unsure by about that much, and those from the blank were mostly more negative than the measured ones. This layer's mean shift is negative from the blank and positive from the stack with no layer, so the calculation doesn't show which way it moves a threshold.", "threshold_shift_of_all_cells_V": {"mean": -0.063, "standard_error": 0.071, "cells": 120, "mean_from_the_stack_with_no_layer": 0.221}, "r2SCAN": {"vacuum_step_hafnia_less_silica_eV": -1.219, "slab_gap_eV": 3.027, "highest_filled_state_shares": {"O": 0.96, "Si": 0.01, "Hf": 0.02, "Sc": 0.01, "Sn": 0.01}, "lowest_empty_state_shares": {"O": 0.58, "Si": 0.03, "Hf": 0.07, "Sc": 0.01, "Sn": 0.32}, "threshold_shift_V": -0.572, "largest_force_left_eV_per_angstrom": 0.098, "dopants": {"Sc": {"effective_coordination_number": 3.53, "oxygen_bond_angstrom": 1.986, "share_of_its_oxygens_on_Si": 0.33, "share_of_its_oxygens_on_Hf": 0.67}, "Sn": {"effective_coordination_number": 5.48, "oxygen_bond_angstrom": 2.056, "share_of_its_oxygens_on_Si": 0.24, "share_of_its_oxygens_on_Hf": 0.79}}, "Si_O_Si_bridges": 43, "oxygens_on_one_Si": 10, "O_O_bonds": 0}, "structure_from_the_learned_potentials": {"cell_angstrom": [10.5, 10.5, 29.0], "elements": "O O Si O Si O Si O O O O Si O Si O O Si O O O O O O Si O O O O Si O O O Si Si Si O O Si O O Si O Si O O Si Si O O Si O Si Si O Si Si O O O O O O O O O O O Si O O Si Si Hf O O Hf O Hf Hf O O O O O O Hf O Hf O O O O O Hf Hf O Hf Hf O O Hf Hf O O Hf Hf Hf O O Hf O Hf O O O O O O Hf Hf O O O Hf O Hf O O O O O O O O O O O O Hf O O O Hf Hf O Sc Sn O Sn O Sn O O O O O Sn O O Sn O O O Sn O O Sc", "tags": "11100011000100101010111111001111011110100100110001010000101110011011010122222211221222221121222212211121121121211122221212121121112111112112112111111111111111111111111", "positions_angstrom": [[6.957, 2.793, 10.271], [3.039, 5.082, 10.188], [0.551, 6.164, 10.828], [10.055, 2.446, 8.913], [4.059, 4.326, 5.963], [10.076, 6.903, 7.755], [3.223, 5.743, 11.7], [7.967, 1.245, 12.3], [9.13, 8.247, 5.876], [6.52, 6.773, 7.718], [8.006, 0.011, 5.808], [5.418, 7.986, 11.373], [5.602, 4.932, 5.897], [1.937, 6.441, 5.655], [1.124, 7.236, 9.713], [5.473, 0.71, 6.546], [3.962, 4.786, 14.532], [7.048, 4.171, 7.95], [3.409, 6.144, 15.218], [9.766, 10.467, 7.661], [9.222, 0.41, 10.202], [5.535, 8.173, 9.771], [3.628, 0.407, 10.285], [3.202, 1.675, 9.382], [5.414, 5.057, 9.565], [9.643, 6.714, 11.46], [3.003, 5.303, 5.117], [2.064, 6.485, 7.28], [9.491, 0.997, 11.713], [6.702, 3.539, 12.672], [0.333, 4.647, 10.234], [6.893, 7.383, 11.832], [3.913, 1.186, 6.39], [8.118, 6.757, 10.911], [6.837, 4.262, 9.567], [8.631, 8.371, 14.923], [1.666, 6.146, 12.009], [9.46, 9.825, 6.171], [7.82, 5.254, 10.383], [7.665, 1.368, 8.003], [1.809, 9.397, 5.912], [8.137, 7.755, 9.621], [6.841, 5.403, 6.894], [6.835, 9.361, 7.922], [10.165, 0.108, 12.954], [0.404, 3.031, 10.163], [6.793, 7.977, 8.777], [0.389, 10.054, 5.387], [3.007, 0.001, 5.68], [7.493, 7.151, 15.037], [3.948, 2.685, 5.671], [4.006, 4.426, 9.059], [1.074, 7.456, 8.116], [0.328, 6.162, 5.35], [9.141, 1.09, 8.677], [9.542, 6.713, 6.228], [4.99, 9.396, 12.097], [3.537, 4.511, 7.444], [6.045, 7.753, 14.879], [5.308, 1.447, 11.948], [10.293, 2.4, 11.543], [3.166, 1.264, 7.835], [1.465, 8.93, 7.475], [2.888, 0.533, 12.8], [4.172, 7.033, 11.647], [2.218, 7.992, 5.15], [1.858, 2.37, 9.948], [6.704, 2.222, 11.791], [8.254, 5.712, 6.115], [4.281, 2.87, 9.414], [6.946, 0.243, 7.052], [4.162, 0.304, 11.826], [9.82, 8.851, 23.446], [2.816, 2.354, 21.877], [8.065, 4.758, 23.872], [8.068, 0.944, 22.357], [9.814, 2.356, 21.874], [4.567, 0.944, 22.36], [2.637, 7.775, 16.078], [8.14, 1.221, 20.125], [2.816, 7.601, 21.86], [1.068, 9.996, 23.878], [6.505, 9.256, 18.051], [8.071, 10.0, 23.878], [9.818, 5.074, 22.058], [6.318, 8.852, 23.45], [6.316, 10.328, 22.068], [1.07, 6.189, 22.34], [3.845, 4.849, 12.882], [5.48, 4.575, 15.144], [4.564, 9.999, 23.883], [9.83, 6.277, 18.299], [9.823, 7.602, 21.858], [2.818, 3.607, 23.458], [6.317, 3.61, 23.454], [8.066, 2.314, 23.829], [2.889, 2.494, 19.765], [9.816, 3.608, 23.456], [9.819, 10.328, 22.062], [6.195, 6.474, 18.327], [4.734, 10.404, 18.036], [9.869, 2.286, 16.405], [4.569, 2.312, 23.834], [4.578, 3.731, 20.122], [6.265, 7.953, 19.694], [1.068, 0.943, 22.356], [9.798, 2.674, 19.784], [1.096, 6.438, 20.145], [1.068, 7.553, 23.816], [9.798, 7.739, 19.814], [1.068, 4.752, 23.874], [1.164, 5.065, 17.987], [1.064, 3.725, 19.579], [0.952, 6.431, 16.398], [6.318, 5.075, 22.052], [8.071, 7.559, 23.811], [6.313, 2.354, 21.873], [2.82, 5.072, 22.06], [2.73, 7.71, 19.718], [8.068, 6.192, 22.338], [4.412, 8.98, 19.581], [4.569, 4.756, 23.874], [8.046, 6.493, 20.163], [2.818, 8.85, 23.448], [1.105, 1.255, 20.286], [8.077, 10.479, 18.4], [1.064, 2.309, 23.831], [4.498, 6.507, 20.234], [2.019, 8.688, 17.956], [8.081, 3.78, 20.03], [6.32, 7.605, 21.859], [2.603, 1.043, 18.208], [10.064, 1.211, 18.289], [6.405, 1.215, 18.224], [8.119, 9.012, 19.922], [4.244, 0.882, 16.26], [4.571, 7.558, 23.811], [4.274, 8.825, 16.756], [6.332, 2.573, 19.739], [2.818, 10.326, 22.064], [6.481, 0.106, 14.48], [4.543, 1.202, 20.076], [4.568, 6.191, 22.339], [9.911, 7.69, 16.478], [0.978, 8.991, 20.205], [8.286, 10.404, 14.476], [7.223, 4.173, 14.397], [9.8, 9.027, 18.03], [7.948, 5.229, 18.441], [2.946, 6.224, 18.154], [1.519, 10.254, 14.092], [9.293, 3.676, 17.841], [1.146, 1.218, 15.461], [0.756, 8.841, 15.415], [3.142, 3.441, 14.847], [1.069, 3.431, 16.742], [2.795, 2.269, 16.35], [3.286, 3.628, 17.952], [8.678, 3.054, 15.042], [1.038, 10.323, 18.727], [6.312, 3.976, 18.155], [3.043, 8.968, 14.443], [8.703, 0.54, 16.337], [4.654, 5.125, 18.633], [7.89, 5.955, 14.006], [8.117, 6.538, 16.481], [4.997, 9.452, 14.941]]}, "structure_after_r2SCAN": {"cell_angstrom": [10.5, 10.5, 29.0], "elements": "O O Si O Si O Si O O O O Si O Si O O Si O O O O O O Si O O O O Si O O O Si Si Si O O Si O O Si O Si O O Si Si O O Si O Si Si O Si Si O O O O O O O O O O O Si O O Si Si Hf O O Hf O Hf Hf O O O O O O Hf O Hf O O O O O Hf Hf O Hf Hf O O Hf Hf O O Hf Hf Hf O O Hf O Hf O O O O O O Hf Hf O O O Hf O Hf O O O O O O O O O O O O Hf O O O Hf Hf O Sc Sn O Sn O Sn O O O O O Sn O O Sn O O O Sn O O Sc", "tags": "11100011000100101010111111001111011110100100110001010000101110011011010122222211221222221121222212211121121121211122221212121121112111112112112111111111111111111111111", "positions_angstrom": [[6.985, 2.78, 10.216], [2.991, 5.11, 10.101], [0.51, 6.18, 10.815], [10.055, 2.446, 8.913], [4.059, 4.326, 5.963], [10.076, 6.903, 7.755], [3.181, 5.754, 11.606], [7.921, 1.255, 12.262], [9.13, 8.247, 5.876], [6.52, 6.773, 7.718], [8.006, 0.011, 5.808], [5.364, 7.994, 11.331], [5.602, 4.932, 5.897], [1.937, 6.441, 5.655], [1.101, 7.259, 9.718], [5.473, 0.71, 6.546], [3.862, 4.755, 14.358], [7.048, 4.171, 7.95], [3.256, 6.09, 15.021], [9.766, 10.467, 7.661], [9.183, 0.402, 10.179], [5.515, 8.201, 9.739], [3.512, 0.386, 10.258], [3.162, 1.689, 9.374], [5.401, 5.042, 9.574], [9.616, 6.734, 11.468], [3.003, 5.303, 5.117], [2.064, 6.485, 7.28], [9.447, 1.018, 11.663], [6.54, 3.523, 12.576], [0.281, 4.67, 10.211], [6.845, 7.42, 11.79], [3.913, 1.186, 6.39], [8.089, 6.76, 10.919], [6.832, 4.264, 9.561], [8.438, 8.373, 14.68], [1.636, 6.124, 11.981], [9.46, 9.825, 6.171], [7.798, 5.254, 10.398], [7.665, 1.368, 8.003], [1.809, 9.397, 5.912], [8.132, 7.743, 9.618], [6.841, 5.403, 6.894], [6.835, 9.361, 7.922], [10.11, 0.068, 12.832], [0.38, 3.06, 10.157], [6.793, 7.977, 8.777], [0.389, 10.054, 5.387], [3.007, 0.001, 5.68], [7.313, 7.148, 14.774], [3.948, 2.685, 5.671], [3.999, 4.417, 9.045], [1.074, 7.456, 8.116], [0.328, 6.162, 5.35], [9.141, 1.09, 8.677], [9.542, 6.713, 6.228], [4.896, 9.386, 12.07], [3.537, 4.511, 7.444], [5.856, 7.712, 14.579], [5.287, 1.396, 11.797], [10.248, 2.418, 11.524], [3.166, 1.264, 7.835], [1.465, 8.93, 7.475], [2.894, 0.578, 12.816], [4.103, 7.057, 11.554], [2.218, 7.992, 5.15], [1.84, 2.417, 9.945], [6.654, 2.208, 11.711], [8.254, 5.712, 6.115], [4.262, 2.864, 9.425], [6.946, 0.243, 7.052], [4.098, 0.308, 11.774], [9.611, 8.864, 23.152], [2.607, 2.367, 21.583], [7.856, 4.771, 23.579], [7.86, 0.957, 22.064], [9.606, 2.369, 21.58], [4.358, 0.957, 22.067], [2.452, 7.721, 15.837], [7.933, 1.245, 19.828], [2.608, 7.615, 21.567], [0.859, 10.009, 23.584], [6.3, 9.264, 17.76], [7.862, 10.013, 23.585], [9.61, 5.088, 21.764], [6.11, 8.866, 23.156], [6.108, 10.342, 21.775], [0.861, 6.202, 22.047], [3.868, 4.828, 12.716], [5.347, 4.572, 15.053], [4.356, 10.012, 23.59], [9.629, 6.311, 18.023], [9.614, 7.615, 21.564], [2.61, 3.62, 23.165], [6.109, 3.624, 23.16], [7.857, 2.327, 23.536], [2.688, 2.508, 19.485], [9.608, 3.621, 23.162], [9.611, 10.342, 21.768], [5.99, 6.484, 18.042], [4.534, 10.412, 17.738], [9.728, 2.293, 16.156], [4.36, 2.325, 23.54], [4.381, 3.753, 19.837], [6.056, 7.967, 19.403], [0.859, 0.956, 22.062], [9.599, 2.695, 19.511], [0.891, 6.446, 19.85], [0.859, 7.566, 23.523], [9.594, 7.771, 19.534], [0.86, 4.765, 23.58], [0.948, 5.085, 17.72], [0.878, 3.726, 19.298], [0.748, 6.418, 16.122], [6.109, 5.088, 21.759], [7.862, 7.573, 23.518], [6.104, 2.368, 21.58], [2.611, 5.085, 21.766], [2.528, 7.717, 19.44], [7.86, 6.206, 22.045], [4.201, 8.986, 19.28], [4.361, 4.769, 23.581], [7.841, 6.51, 19.87], [2.609, 8.864, 23.155], [0.908, 1.258, 19.999], [7.86, 10.497, 18.116], [0.855, 2.322, 23.537], [4.293, 6.513, 19.939], [1.802, 8.68, 17.691], [7.882, 3.803, 19.745], [6.111, 7.618, 21.566], [2.407, 1.045, 17.936], [9.882, 1.234, 18.025], [6.188, 1.23, 17.934], [7.906, 9.026, 19.636], [4.021, 0.856, 15.973], [4.363, 7.572, 23.518], [4.072, 8.809, 16.461], [6.128, 2.583, 19.454], [2.609, 10.34, 21.771], [6.281, 0.086, 14.304], [4.344, 1.216, 19.785], [4.36, 6.204, 22.045], [9.726, 7.7, 16.215], [0.778, 9.009, 19.938], [8.086, 10.42, 14.262], [7.077, 4.197, 14.273], [9.597, 9.052, 17.758], [7.753, 5.252, 18.162], [2.743, 6.228, 17.874], [1.389, 10.234, 13.926], [9.135, 3.718, 17.574], [0.983, 1.22, 15.244], [0.577, 8.856, 15.216], [3.032, 3.404, 14.583], [0.907, 3.455, 16.464], [2.619, 2.277, 16.093], [3.12, 3.623, 17.671], [8.542, 3.066, 14.813], [0.84, 10.33, 18.448], [6.132, 3.988, 17.876], [2.818, 8.835, 14.147], [8.511, 0.567, 16.099], [4.462, 5.132, 18.333], [7.756, 5.942, 13.762], [7.914, 6.523, 16.221], [4.79, 9.403, 14.629]]}, "run_times": ["melt and quench of 2 cells with the learned potential PET-MAD, 64 runs (167 atoms): 2,119 to 5,516 s each on 4 vCPUs (AMD EPYC, Intel Xeon).", "r²SCAN relaxation, 127 runs (167 atoms): 116 to 1,240 s each on 16 vCPUs (AMD EPYC, Intel Xeon).", "HSE06 single point, 4 runs (167 atoms): 439 to 842 s each on 16 vCPUs (AMD EPYC, Intel Xeon)."]}